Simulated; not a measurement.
{"formula": "V2MoB6", "space_group": "P6/mmm", "property": "relaxed structure and formation energy", "method": {"name": "r²SCAN", "program": "dft", "known_error": "On alloys and other crystals with few anions or none in our tests, it missed measured formation enthalpies by 0.05 eV per atom and volumes by 1.5% on average. Its competing phases and elements may have used any of our builds. Put on one zero, their energies agreed within 0.13 meV per atom in nine of ten, but about one magnetic run in fifty ended in another state."}, "notes": ["A learned potential took the relaxation's first steps, and DFT finished it. No distortion of lower symmetry was looked for, except any that an order of spins or orbitals brings, so the crystal may be unstable against one.", "The hull is built from a list of measured and predicted phases of these elements, in the same method. Most of those were relaxed by a learned potential and then loosely by DFT, which in a few left the potential's cell as it was.", "In our tests the cohesive energies of 22 transition metals missed by 0.4 eV per atom on average, and a compound carries its elements' errors in proportion.", "The states at the Fermi level are averaged over about 0.1 eV.", "The formation energy is relative to bcc V, bcc Mo and α-rhombohedral B.", "Our list of phases has no other structure of this formula, so none was compared."], "structure": {"cell": {"a": 5.231, "c": 3.075}, "sites": [["V", "2c", "1/3", "2/3", 0], ["Mo", "1a", 0, 0, 0], ["B", "6k", 0.3374, 0, 0.5]], "relaxed_in": "r²SCAN", "before_relaxation": {"source": "a calculated one from the Alexandria database", "space_group": "P6/mmm", "cell": {"a": 5.254, "c": 3.09}, "sites": [["V", "2c", "1/3", "2/3", 0], ["Mo", "1a", 0, 0, 0], ["B", "6k", 0.3373, 0, 0.5]]}}, "values": {"formation_energy_eV_per_atom": -0.602, "energy_above_hull_meV_per_atom": 64, "cohesive_energy_eV_per_atom": 6.39, "band_gap_eV": 0.0, "states_at_fermi_level_per_eV_per_atom": 0.36, "unenhanced_sommerfeld_coefficient_mJ_per_K2_per_mol_of_atoms": 0.85, "density_g_per_cm3": 5.98, "volume_Å3_per_atom": 8.1, "magnetic_order": "none", "dimensions_of_bonding": 3, "is_polar": false, "nearest_neighbours_Å": {"B–B": 1.7, "V–B": 2.32, "Mo–B": 2.34}, "neighbours": {"V": "12 B at 2.32 Å, 5 V (3 at 3.02 and 2 at 3.08 Å) and 3 Mo at 3.02 Å", "Mo": "12 B at 2.34 Å, 6 V at 3.02 Å and 2 Mo at 3.08 Å", "B": "3 B (1 at 1.70 and 2 at 1.76 Å), 4 V at 2.32 Å and 2 Mo at 2.34 Å"}, "lowest_mixture_of_other_formulas": [{"formula": "VB2", "space_group": "P6/mmm", "share_of_atoms": 0.667, "formation_energy_eV_per_atom": -0.774, "structure_is_from": "the Materials Project"}, {"formula": "MoB2", "space_group": "R-3m", "share_of_atoms": 0.333, "formation_energy_eV_per_atom": -0.449, "structure_is_from": "the Materials Project"}], "energy_above_that_mixture_meV_per_atom": 64}, "notes_on_the_results": {"notes": ["No lower state came from starting with parallel or opposed spins."]}, "run_times": {"relaxation_and_ground_state": ["The learned potential PET-OMat, first guess at the structure, which DFT may not use (9 atoms): 9 s on 4 vCPUs (AMD EPYC).", "r²SCAN single point, 10 runs: from 6 s (9 atoms, 576 k-points, light settings) to 12 s (18 atoms, 294 k-points, spin-polarised, light settings) on 4 vCPUs (AMD EPYC), summing to 90 s.", "r²SCAN single point, 2 runs (18 atoms, 288 k-points, spin-polarised, light settings): 9 to 12 s each on 16 vCPUs (AMD EPYC).", "r²SCAN relaxation (9 atoms, 588 k-points, 5 steps): 11 s on 4 vCPUs (AMD EPYC).", "r²SCAN relaxation (9 atoms, 1,600 k-points, 5 steps): 4 s on 16 vCPUs (AMD EPYC).", "r²SCAN single point with band energies (9 atoms, 832 k-points, bands at 255 k-points): 11 s on 4 vCPUs (AMD EPYC).", "Together these used 15 vCPU-minutes."]}}